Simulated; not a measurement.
{"formula": "CsLu7S11", "space_group": "Cmce", "property": "the band gap in LAK, TASK, mTASK or HLE17, semilocal stand-ins for a hybrid", "method": {"name": "a meta-GGA made for gaps, starting from the crystal as relaxed in r²SCAN+rVV10", "program": "VASP 6.6.1", "settings": {"functional": "HLE17"}, "in_general": "Each meta-GGA is self-consistent on the ground state's structure and magnetic order, without spin–orbit coupling. Against measured gaps, our mean signed errors for s–p semiconductors and for insulators over 4.5 eV were: TASK +0.1 and −0.5 eV, mTASK +0.4 and +0.5, LAK −0.2 and −2.4, HLE17 −0.3 and −1.7, and r²SCAN −0.6 and −2.5. All were low for oxides with empty d shells, and TASK averaged −0.7 in oxides and fluorides. VASP gives the levels, and our own scripts find the band edges. Any check in GPAW calls Libxc through a wrapper of our own for LAK and HLE17, and makes some of its PAW files afresh."}, "structure": {"cell": {"a": 15.157, "b": 13.294, "c": 18.701}, "sites": [["Cs", "8f", 0, 0.0884, 0.0921], ["Lu", "8c", 0.25, 0.25, 0], ["Lu", "8d", 0.3764, 0, 0], ["Lu", "8f", 0, 0.0964, 0.6755], ["Lu", "16g", 0.127, 0.1742, 0.3269], ["Lu", "16g", 0.2434, 0.0797, 0.8409], ["S", "8e", 0.25, 0.2628, 0.25], ["S", "8f", 0, 0.0742, 0.4097], ["S", "8f", 0, 0.2377, 0.2464], ["S", "16g", 0.1263, 0.1612, 0.5824], ["S", "16g", 0.1277, 0.1727, 0.9166], ["S", "16g", 0.1294, 0.002, 0.7453], ["S", "16g", 0.2447, 0.0861, 0.4175]], "relaxed_in": "r²SCAN+rVV10", "starting_structure": "a measured one from the Crystallography Open Database"}, "values": {"band_gap_in_HLE17_in_eV": null, "excess_of_the_least_direct_gap_over_the_band_gap_in_HLE17_in_eV": null}, "notes_on_the_results": {"notes": ["Band gap in HLE17, by VASP, on the structure that r²SCAN+rVV10 gave: not settled, since the electrons did not reach self-consistency. VASP's last run ended with a residual of 52.8 in the density, where under 0.02 is needed."]}, "run_times": {"this_calculation": ["VASP, HLE17 ground state and band-edge search, with its SCF unconverged (76 atoms, 8 k-points): 4.2 h on 60 vCPUs (AMD EPYC)."]}}